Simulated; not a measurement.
{"formula": "C10H16ClN2S4Sb", "space_group": "P-1", "property": "effective masses", "method": {"name": "r²SCAN+rVV10 without spin–orbit coupling or phonons, as the bare bands' conductivity masses, averaged over each edge's carriers at 300 K", "program": "The DFT code and BoltzTraP2 26.3.1"}, "notes": ["A carrier's mass is the harmonic mean over directions.", "The distance to the next band is the least at one k-point, among the states within 0.1 eV of the edge.", "A density-of-states mass gives the effective density of states at 300 K, and can lie under the conductivity mass where a band isn't parabolic.", "Spin–orbit coupling on its heavy atoms can change the masses markedly.", "Coordinates of k are in the reciprocal axes of the conventional cell.", "The remaining notes are on the crystal's structure and ground state.", "In a crystal of molecules, the gap in r²SCAN+rVV10 was typically 35 to 45% narrower than by G₀W₀ in our tests."], "caution": "Some of these results are doubtful; see the notes after them.", "values": {"electron_mass_mₑ": 2.5, "electron_masses_by_direction_mₑ": {"at 8° from a": 1.3, "at 8° from the normal to the ac plane": 3.5, "at 3° from c": 7.5}, "electron_density_of_states_mass_mₑ": 2.3, "effective_density_of_conduction_states_at_300_K_per_cm3": 8.7e+19, "conduction_bottom_at": "zone-boundary point k = (0, 0, 0.5)", "distance_to_the_next_conduction_band_eV": 0.24, "hole_mass_mₑ": 17, "hole_masses_by_direction_mₑ": {"at 6° from [1−10]": 11, "at 29° from [110]": 17, "at 11° from c": 36}, "hole_density_of_states_mass_mₑ": 12, "effective_density_of_valence_states_at_300_K_per_cm3": 1e+21, "valence_top_at": "near k = (0.35, −0.09, 0.2)", "distance_to_the_next_valence_band_eV": 0.0}, "structure": {"cell": {"a": 6.221, "b": 10.263, "c": 13.105, "alpha": 111.06, "beta": 91.19, "gamma": 102.71}, "sites": [["N", "2i", 0.1199, 0.2443, 0.0772], ["N", "2i", 0.3429, 0.87, 0.5733], ["H", "2i", -0.0044, 0.8408, 0.5605], ["H", "2i", 0.0462, 0.8952, 0.7412], ["H", "2i", 0.0625, 0.3838, 0.5971], ["H", "2i", 0.049, 0.4389, 0.1752], ["H", "2i", 0.0921, 0.039, 0.0839], ["H", "2i", 0.13, 0.905, 0.4636], ["H", "2i", 0.1496, 0.6684, 0.9407], ["H", "2i", 0.126, 0.2823, 0.3048], ["H", "2i", 0.189, 0.6764, 0.3552], ["H", "2i", 0.2345, 0.6793, 0.7413], ["H", "2i", 0.1455, 0.5934, 0.5571], ["H", "2i", 0.2925, 0.8409, 0.8587], ["H", "2i", 0.2943, 0.5235, 0.4438], ["H", "2i", 0.3306, 0.1717, 0.1606], ["H", "2i", 0.4307, 0.25, 0.5035], ["H", "2i", 0.4871, 0.2526, 0.3715], ["Sb", "2i", 0.4623, 0.6931, 0.1709], ["C", "2i", 0.0413, 0.6713, 0.8754], ["C", "2i", 0.0199, 0.1957, 0.2349], ["C", "2i", 0.1097, 0.6767, 0.429], ["C", "2i", 0.1282, 0.8314, 0.5066], ["C", "2i", 0.1606, 0.75, 0.8064], ["C", "2i", 0.1538, 0.1524, 0.1375], ["C", "2i", 0.2351, 0.2558, 0.9966], ["C", "2i", 0.2421, 0.6187, 0.495], ["C", "2i", 0.4327, 0.0002, 0.6468], ["C", "2i", 0.4398, 0.7453, 0.5513], ["S", "2i", 0.2065, 0.3761, 0.9352], ["S", "2i", 0.2755, 0.1278, 0.6696], ["S", "2i", 0.3133, 0.9546, 0.2826], ["S", "2i", 0.4177, 0.1498, 0.9476], ["Cl", "2i", 0.4711, 0.494, 0.7422]], "relaxed_in": "r²SCAN+rVV10", "starting_structure": "a measured one from the Crystallography Open Database"}, "ground_state": {"method": "r²SCAN+rVV10", "program": "dft", "energy_above_hull_meV_per_atom": 138, "magnetic_order": "none"}, "notes_on_the_results": {"notes": ["The remaining notes are on the crystal's structure and ground state.", "Its volume ends 5% smaller than in the measured structure from which it began. The calculation leaves out thermal and zero-point expansion."], "on_the_method": {"known_error": "We have no test on crystals of molecules or on bands as narrow as its holes', whose masses depend strongly on the functional, and whose real carriers often hop as small polarons."}}, "run_times": {"this_property": ["r²SCAN+rVV10 single point with band energies, 6 runs (68 atoms, 18 k-points): from 10 s (bands at 1 k-point) to 2.5 min (bands at 299 k-points) on 16 vCPUs, summing to 7.3 min.", "BoltzTraP2, band interpolation and Boltzmann transport (68 atoms, 8 bands, 398 irreducible k-points): 4 s on 4 vCPUs (Intel Xeon).", "Together these used 1.9 vCPU-hours."]}}